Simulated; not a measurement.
{"formula": "Na2TaNbSe4", "space_group": "P-6m2", "property": "band gap", "method": {"name": "HSE06, without phonons or spin–orbit coupling, but for the values that name the coupling", "program": "dft", "known_error": "In our tests on 27 semiconductors to which it gave under 1 eV, HSE06 missed the measured gap by 0.2 eV on average."}, "notes": ["HSE06's band edges were sought on its k-mesh, at points where the ground state's bands lie at or near their edges, and where its own levels pointed to a narrower gap. So a place that symmetry doesn't fix is usually taken from those bands, and is only rough.", "The change that spin–orbit coupling makes to the gap is from HSE06 made self-consistent with it.", "In our tests on 16 gaps under 4 eV, HSE06 with the coupling was 0.2 eV narrower than measured on average, and it can be 1 eV narrower in an ionic crystal.", "Coordinates of k are in the reciprocal axes of the conventional cell."], "values": {"band_gap_eV": 0.91, "gap_type": "indirect", "valence_top_at": "Γ", "conduction_bottom_at": "near k = (0.16, 0.15, 0)", "least_direct_gap_eV": 1.32, "least_direct_gap_at": "H", "band_gap_with_spin_orbit_eV": 0.75, "least_direct_gap_with_spin_orbit_eV": 1.08}, "structure": {"cell": {"a": 3.552, "c": 14.859}, "sites": [["Na", "2g", 0, 0, 0.2499], ["Ta", "1a", 0, 0, 0], ["Nb", "1b", 0, 0, 0.5], ["Se", "2h", "1/3", "2/3", 0.1101], ["Se", "2i", "2/3", "1/3", 0.3894]], "relaxed_in": "r²SCAN", "starting_structure": "a calculated one from the Open Quantum Materials Database"}, "ground_state": {"method": "r²SCAN", "program": "dft", "energy_above_hull_meV_per_atom": 0, "band_gap_eV": 0.66, "band_gap_with_spin_orbit_eV": 0.58, "magnetic_order": "none"}, "run_times": {"this_property": ["HSE06 single point with band energies, 2 runs (8 atoms): 12 s (50 k-points, bands at 2 k-points) and 38 s (128 k-points, bands at 4 k-points) on 16 vCPUs.", "HSE06 single point (8 atoms, 128 k-points): 14 s on 16 vCPUs (AMD EPYC).", "HSE06+SOC single point with band energies (8 atoms, 50 k-points, bands at 2 k-points): 2.4 min on 16 vCPUs (AMD EPYC).", "Together these used 55 vCPU-minutes."]}}